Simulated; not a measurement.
{"formula": "Nb6InSb", "space_group": "Pm-3", "property": "surface energy and work function", "of": {"face": "(2 1 1)", "termination": "2 Nb, with Nb2InSb at 0.54 Å beneath it as cut"}, "method": {"name": "r²SCAN on a slab", "program": "dft", "known_error": "In our r²SCAN tests, work functions were 0.2 eV too low on average and up to 0.7 (37 faces of 16 crystals), and five elements' mean surface energies within 21% of measurement; compounds' are untested."}, "notes": ["The surface stress is rough: in our test on one face of a metal, it went from 0.8 to 1.9 N/m with the mesh and the thickness.", "The cut breaks 29.1 Nb–Nb (2.61 to 3.24 Å), 11.6 Nb–In (2.97 Å) and 11.6 Nb–Sb (2.95 Å) bonds per nm², for the two new faces together.", "The slab is bare and stoichiometric. A learned potential (PET-OMat) chose its cut and starting positions, from which r²SCAN relaxed it. A reconstruction may have been missed, and no other thickness was tried.", "The values leave out spin–orbit coupling."], "caution": "Some of these results are doubtful; see the notes after them.", "values": {"surface_energy_J_per_m2": 1.95, "work_function_eV": 3.94, "tensile_surface_stress_averaged_over_directions_N_per_m": 1.5, "outer_atoms_move_out_from_slab_middle_A": {"Nb": -0.32}}, "structure": {"cell": {"a": 5.297}, "sites": [["Nb", "6f", 0.254, 0, 0.5], ["In", "1a", 0, 0, 0], ["Sb", "1b", 0.5, 0.5, 0.5]], "relaxed_in": "r²SCAN", "starting_structure": "a calculated one, made by putting other elements into a structure from the Materials Project or the Crystallography Open Database and relaxing it with the learned potential PET-OMat", "slab": {"atoms": 40, "thickness_A": 10.8, "surface_cell": {"a": 7.49, "b": 9.17, "gamma": 90.0}}}, "ground_state": {"method": "r²SCAN", "program": "dft", "energy_above_hull_meV_per_atom": 21, "magnetic_order": "ferromagnetic", "kind_of_order_is_decided_in_this_method": false}, "notes_on_the_results": {"notes": ["The slab loses the crystal's weak moments, of up to 0.05 μB, so its energy is counted from the crystal without them. A run can lose moments even where they would lower its energy, so a slab with moments may be lower.", "The remaining notes are on the crystal's structure and ground state.", "The magnetic order is undecided, since the lowest states are too close to rank with confidence. DFT often gives a metal weak moments that the real one lacks, so this one's may not be real."]}, "run_times": {"this_property": ["The learned potential PET-OMat, first guess at the structure, which DFT may not use (8 atoms): 13 s on 4 vCPUs (Intel Xeon).", "The learned potential PET-OMat, screening and relaxations of candidate slabs, 3 runs (at most 96 atoms): from 51 s (1 face) to 2.0 min (9 faces) on 16 vCPUs, summing to 4.0 min.", "r²SCAN relaxation in a fixed cell, 6 runs (spin-polarised, cell with vacuum): from 2.9 min (24 atoms, 35 k-points, 6 steps) to 25 min (40 atoms, 20 k-points, 7 steps) on 16 vCPUs, summing to 67 min.", "r²SCAN relaxation in a fixed cell (40 atoms, 20 k-points, spin-polarised, cell with vacuum, 8 steps): 17 s on one H100 GPU.", "r²SCAN relaxation in a fixed cell (16 atoms, 49 k-points, spin-polarised, cell with vacuum, 11 steps): 12 min on 4 vCPUs (Intel Xeon 6975P-C).", "r²SCAN single point, 9 runs: from 76 s (16 atoms, 864 k-points) to 10 min (48 atoms, 44 k-points, spin-polarised, cell with vacuum) on 16 vCPUs (Intel Xeon), summing to 30 min.", "r²SCAN single point, 9 runs: from 1.9 min (8 atoms, 1,584 k-points, spin-polarised) to 4.5 min (8 atoms, 1,440 k-points) on 4 vCPUs, summing to 29 min.", "r²SCAN single point, 2 runs (spin-polarised): 6 s (16 atoms, 858 k-points) and 10 s (32 atoms, 66 k-points, cell with vacuum) on one H100 GPU.", "Together these used 30 vCPU-hours and 32 s of an H100.", "These runs were for 6 cuts of its faces together."]}}